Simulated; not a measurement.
{"formula": "Ag2In2Ga", "space_group": "C2/m", "property": "plasma frequency and Fermi velocity", "method": {"name": "r²SCAN", "program": "The DFT code and BoltzTraP2 26.3.1", "known_error": "In our tests on 28 metals, its plasma frequencies missed the measured ones by 13% in the median and were mostly too high, most of all in the magnets Fe and FeSn, at 1.7 and 2.6 times the measured."}, "notes": ["BoltzTraP2 interpolated the bands from 1459 irreducible k-points. The sums over the Fermi surface are at 300 K, without spin–orbit coupling. The plasma frequency is Drude's, unscreened. All electrons are taken to have one mean free path λ, which isn't calculated. Correlations that make electrons heavier are left out."], "structure": {"cell": {"a": 9.044, "b": 5.504, "c": 4.491, "beta": 107.59}, "sites": [["Ag", "4g", 0, 0.2543, 0], ["In", "4i", 0.3086, 0, 0.3441], ["Ga", "2c", 0, 0, 0.5]], "relaxed_in": "r²SCAN", "starting_structure": "a calculated one from the Alexandria database"}, "values": {"plasma_frequency_eV": 7.17, "rms_fermi_velocity_1e5_m_per_s": 11.3, "resistivity_times_mean_free_path_1e-16_ohm_m2": 11.5, "lowest_plasma_frequency_eV": 6.78, "highest_plasma_frequency_eV": 7.57, "resistivity_times_mean_free_path_along_best_axis_1e-16_ohm_m2": 10.8, "resistivity_times_mean_free_path_along_worst_axis_1e-16_ohm_m2": 12.3}, "ground_state": {"method": "r²SCAN", "program": "dft", "energy_above_hull_meV_per_atom": 103, "magnetic_order": "none"}, "notes_on_the_results": {"notes": ["The plasma frequency is 7.57 eV along [10−1], 7.14 at 22° from the normal to the ab plane and 6.78 along b, with a root mean square of 7.17. On their own k-mesh, these sums have 0.33 states per eV and atom at the Fermi level.", "The resistivity times λ is 10.8 × 10⁻¹⁶ Ω m² at 20° from [10−1], 11.7 at 18° from [101] and 12.3 along b, with a harmonic mean of 11.5."]}, "run_times": {"this_property": ["r²SCAN single point with band energies (5 atoms, 448 k-points, bands at 202 k-points): 26 s on 4 vCPUs (Intel Xeon).", "r²SCAN single point with band energies, 4 runs (5 atoms, 448 k-points): from 9 s (bands at 589 k-points) to 18 s (bands at 1,459 k-points) on 16 vCPUs (AMD EPYC), summing to 48 s.", "BoltzTraP2, band interpolation and Boltzmann transport, 3 runs (5 atoms, 5 bands): from 10 s (202 irreducible k-points) to 16 s (1,459 irreducible k-points) on 4 vCPUs (Intel Xeon), summing to 36 s.", "Together these used 17 vCPU-minutes."]}}